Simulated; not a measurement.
{"film": "amorphous InGaZnO₄ of low density (5.53 g/cm³)", "defect": "one H in an oxygen vacancy", "method": "Plane-wave PAW DFT in VASP 6.6.1, with the potentials In_d, Ga_d_GW, Zn, O and H, at 450 eV, in a periodic amorphous cell of about 72 metal atoms, made self-consistent at the one k-point (¼, ¼, ¼). Each run begins with a rough one in PBEsol, which in a charged cell gives a BRMIX warning, as it starts from neutral atoms. Every run is a single point at a structure that r²SCAN relaxed in our DFT code, in a cell that a learned potential had quenched. A defect's structure is a minimum from a search about one site. It needn't be the lowest there, nor its charge the stable one. The cell has one defect for about 100 O, and a uniform background cancels any charge. Its O are matched to the perfect film's by the least movement, which also names any vacant site, and a distance from the defect is from the nearest of that site and its H. r²SCAN and LAK are meta-GGAs, and HSE06 is a screened hybrid. A quadrupole coupling, as NMR sees it, is C_Q = eQV_zz/h, where V_zz is the largest principal value in size of the electric field gradient at the nucleus, with the atoms at rest and no spin. η is that tensor's asymmetry, from 0 to 1, and near 1 the sign of C_Q means little. Q is 2.85783 for ²H, −25.58 for ¹⁷O, 772 for ¹¹⁵In, 107 for ⁷¹Ga and 122 for ⁶⁷Zn, in mb (Pyykkö, Mol. Phys. 116, 1328, 2018), the last good to 8%. The cores are frozen, so their polarisation is left out. The atoms described are any H, any hydroxyl's O, the nearest metal to any H on metal and, where electrons are trapped, the nearby metal or pair of metals whose spheres gain most s electrons in r²SCAN. Beside an H, those must also match the metals that hold the electrons in our DFT code. If that leaves no O or no metal, the most changed one is added, which is that within 4 Å whose 1s level the defect moves most, up or down. In, Ga and Zn count as bonded to O within 2.65, 2.35 and 2.5 Å, and to H within 2.45, 2.2 and 2.25, and H to O within 1.3.", "film's_making": "The film is modelled by 8 cubic, periodic and stoichiometric cells of 168 atoms, with no surface and no hydrogen of their own. A learned potential cooled each from a melt, at 10 K/ps from 1,900 to 700 K, in a swollen box that it then released, which left it less dense, with wider voids. r²SCAN relaxed the cells to zero pressure, though a cube keeps a shear stress of about 1 GPa, and aged them: it put a vacancy (neutral, and +2) or a proton at each O, or a hydride beside each metal atom, relaxed, undid that and relaxed again, and kept any form that was over 0.04 eV lower with no O–O or metal–metal bond. A wider search can still find lower ones. A sputtered or ALD film isn't made so, and its structure may differ.", "known_errors": "Against PySCF's r²SCAN with all electrons in 11 small molecules, the gradients at In, Ga and Zn were on average 10 to 12% too small with the usual potentials, and 2 to 4% with semicore ones, which free the next s and p shells. With either they were about 4% too small at O, and 3% too large at H. In four cells of amorphous InGaZnO₄, semicore potentials raised In's by 10%, Ga's by 9% and Zn's by 4%. No value here is corrected for that. In five defects' cells with the usual potentials, a cutoff of 600 eV or four k-points moved an element's in r²SCAN by under 1% on average. No larger cell was tried, and no second code has repeated a film.", "lab_check": "Against seven measured couplings of Zn, Ga and O in crystalline oxides and hydroxides, r²SCAN's median miss was 20%, which misses our bar of 15%, LAK's 20% and HSE06's 18%. r²SCAN's were 20 to 26% too small at three Ga, 43% at the one Zn, and up to 17% too large at three O. With semicore potentials, which we tried afterwards, its median miss was 18%. We found none at In or H, or in a film.", "series": "Quadrupole couplings: single H atoms in oxygen vacancies in amorphous InGaZnO₄ of low density (5.53 g/cm³)", "cell": {"name": "cell 4, site 130", "atoms_with_no_defect": "In24 Ga24 Zn24 O96", "side_Å": 13.16, "film's_density_g/cm³": 5.53}, "charge": "−1", "hydrogen_is": "H on metal", "metals_about_the_vacant_site_in_the_perfect_film": "In2GaZn", "atoms_within_4_Å_of_the_defect_or_described_below,_by_their_numbers_in_this_cell,_xyz_in_Å": "the vacant site: 0.36 -0.04 0.59; H 167: 0.00 0.00 0.00; Ga 30: -0.45 1.65 -0.09; Zn 70: 0.82 -1.48 -0.56; In 19: 2.63 1.17 0.36; O 142: -0.76 2.02 1.68; O 73: -0.16 -1.63 2.66; O 117: 2.57 -0.61 -0.85; O 122: 1.21 2.37 -0.56; In 4: -1.47 0.23 2.68; O 150: -1.50 2.10 -1.48; O 152: 2.16 1.50 2.40; O 79: -2.88 -0.01 1.01; O 136: 1.80 -2.75 0.73; O 133: -0.07 -2.54 -1.83; Ga 39: 1.52 -2.25 2.56; O 99: 0.09 -0.23 -3.32; In 15: -3.14 -0.19 -1.25; Ga 29: -1.39 0.86 -2.99; Zn 55: 0.65 2.39 3.17; O 106: -0.18 0.89 4.20; O 82: 4.20 0.12 1.46", "about_this_form": ["Its H is bonded as at charge +1, and metals nearby trap the two further electrons. Except in Ga-rich films with no In, such forms nearly always lie over their site's form at +1 in HSE06, even with the Fermi level at the conduction edge."], "nuclei": [{"nucleus": "²H of atom 167", "is": "an H on metal", "neighbours_(and_how_many_O_each_metal_has)": "Ga at 1.72 Å (3 O), Zn at 1.79 Å (3 O); nearest O at 2.72 and 2.74 Å", "C_Q_MHz": {"r²SCAN": 0.07, "LAK": 0.072, "HSE06": 0.074}, "η": {"r²SCAN": 0.06, "LAK": 0.06, "HSE06": 0.06}}, {"nucleus": "¹⁷O of atom 150", "is": "the most changed O within 4 Å", "neighbours_(and_how_many_O_each_metal_has)": "Ga at 1.80 Å (3 O), Ga at 1.96 Å (4 O), Zn at 2.13 Å (5 O)", "from_the_defect_Å": 2.98, "in_the_perfect_film": "Ga at 1.83 Å (4 O), Ga at 1.83 Å (4 O), In at 2.08 Å (5 O)", "moved_from_there_Å": 0.94, "in_the_perfect_film_in_r²SCAN": {"C_Q_MHz": 5.62, "η": 0.6}, "C_Q_MHz": {"r²SCAN": 4.68, "LAK": 4.49, "HSE06": 4.76}, "η": {"r²SCAN": 0.76, "LAK": 0.77, "HSE06": 0.83}}, {"nucleus": "⁷¹Ga of atom 30", "is": "the nearest metal to an H on metal", "neighbours": "O at 1.80, 1.84 and 1.87 Å; H at 1.72 Å; nearest metal In at 3.15 Å", "from_the_defect_Å": 1.72, "in_the_perfect_film": "O at 1.83, 1.84, 1.85 and 1.86 Å; nearest metal In at 2.90 Å", "moved_from_there_Å": 0.16, "in_the_perfect_film_in_r²SCAN": {"C_Q_MHz": -12.1, "η": 0.54}, "C_Q_MHz": {"r²SCAN": -23.7, "LAK": -23.7, "HSE06": -25.0}, "η": {"r²SCAN": 0.63, "LAK": 0.63, "HSE06": 0.64}}, {"nucleus": "¹¹⁵In of atom 15", "is": "a metal with a share of the trapped electrons", "neighbours": "O at 2.08, 2.27 and 2.52 Å; nearest metal Ga at 2.68 Å", "from_the_defect_Å": 3.38, "in_the_perfect_film": "O at 2.01, 2.08, 2.10, 2.14 and 2.28 Å; nearest metal In at 2.99 Å", "moved_from_there_Å": 1.16, "s_electrons_gained_in_r²SCAN": 0.26, "in_the_perfect_film_in_r²SCAN": {"C_Q_MHz": 314, "η": 0.64}, "C_Q_MHz": {"r²SCAN": -530, "LAK": -533, "HSE06": -560}, "η": {"r²SCAN": 0.31, "LAK": 0.3, "HSE06": 0.3}}], "other_atoms_within_4_Å": {"columns": "the atom (and its neighbours), its distance from the defect in Å, C_Q in MHz in the perfect film in r²SCAN, the same here in r²SCAN, LAK and HSE06, and η here in r²SCAN", "rows": ["Zn 70 (3 O and 1 H, was 4 O) 1.78 -21.3 -24.0 -24.3 -24.9 0.64", "In 19 (5 O, was 6 O) 2.58 120 234 231 248 0.13", "O 142 (InGaZn2) 2.59 -3.13 3.23 3.11 3.34 0.95", "O 73 (InGaZn) 2.66 5.35 5.79 5.44 5.97 0.76", "O 117 (In2Zn2) 2.70 -1.84 -2.48 -2.35 -2.61 0.24", "O 122 (InGa2) 2.72 5.25 5.39 4.99 5.64 0.40", "In 4 (6 O) 2.79 219 216 212 227 0.56", "O 152 (InGaZn) 2.98 5.86 5.51 5.09 5.78 0.35", "O 79 (In4) 3.05 3.45 1.87 1.83 1.91 0.44", "O 136 (InGaZn2) 3.07 1.77 -1.42 -1.46 -1.39 0.83", "O 133 (InGaZn) 3.14 5.74 5.67 5.22 5.94 0.17", "Ga 39 (4 O) 3.18 -26.6 -26.4 -26.4 -27.7 0.89", "O 99 (InGa2) 3.33 5.54 4.78 4.45 4.94 0.81", "Ga 29 (4 O) 3.41 8.8 -7.4 -7.3 -7.7 0.66", "Zn 55 (4 O) 3.56 21.6 21.2 21.5 21.7 0.86", "O 106 (InGaZn) 3.77 5.36 5.66 5.32 5.86 0.51", "O 82 (InGa2, was In2Ga2) 3.94 -2.38 -2.90 -2.76 -3.01 0.82"]}, "run_times": ["r²SCAN ground state, with core levels and field gradients, in VASP, 2 runs (168 atoms): 605 to 607 s each on 16 vCPUs (AMD EPYC).", "LAK ground state, with core levels and field gradients, in VASP (168 atoms): 627 s on 16 vCPUs (Intel Xeon).", "HSE06 ground state, with core levels and field gradients, in VASP (168 atoms): 3,430 s on 16 vCPUs (AMD EPYC)."]}